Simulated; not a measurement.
{"formula": "Mn2RuAs", "space_group": "F-43m", "property": "altermagnetism and spin splitting", "method": {"name": "r²SCAN", "program": "dft", "known_error": "Its classing of a given order agreed with a second analysis for all 137 antiferromagnets in our tests, so it is as sure as the calculated order and structure."}, "notes": ["In the calculated order, spins are opposed in 3/4 of the Mn1–Mn2 pairs at 2.62 Å. An element's sites are numbered as they come in the structure. The real crystal's pattern can be another.", "The remaining notes are on the crystal's structure and ground state.", "r²SCAN can give a metal moments that are too large, or that the real one lacks, and can choose the wrong order.", "r²SCAN's large moments on Mn made several metals' volumes over 5% too large in our tests."], "caution": "The crystal's structure or ground state is in some doubt; see the notes after the results.", "values": {"is_altermagnet": false, "largest_spin_moment_within_a_sphere_μB": 3.54}, "structure": {"cell": {"a": 6.047}, "sites": [["Mn", "4a", 0, 0, 0], ["Mn", "4c", 0.25, 0.25, 0.25], ["Ru", "4b", 0.5, 0.5, 0.5], ["As", "4d", 0.75, 0.75, 0.75]], "relaxed_in": "r²SCAN", "starting_structure": "a calculated one from the Open Quantum Materials Database"}, "ground_state": {"method": "r²SCAN", "program": "dft", "energy_above_hull_meV_per_atom": 194, "magnetic_order": "antiferromagnetic"}, "notes_on_the_results": {"notes": ["It isn't an altermagnet, since a translation takes one spin's atoms to the other's, which makes the two spins' bands the same at every k-point. None of the orders that were searched is one.", "The remaining notes are on the crystal's structure and ground state.", "In its magnetic order, a distortion shifts atoms by up to 0.04 Å, which is averaged out in the structure that is given."]}}